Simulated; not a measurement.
{"formula": "Zr0.938Co0.062O2", "space_group": "P2_1/c", "property": "random alloy", "of": {"alloy": "Zr1-xCoxO2", "x": 0.062}, "method": {"name": "r²SCAN on a special quasirandom cell of 48 atoms, at 0 K and without the entropy of mixing; the gap is HSE06's without spin–orbit coupling, from that cell's highest filled level to its lowest empty one", "program": "The DFT code, and icet 4.0 for the arrangement", "known_error": "In our tests on 44 magnetic insulators of 3d metals, HSE06 missed the measured gap, mostly an edge of absorption, by 0.7 eV on average, and was usually too wide."}, "notes": ["The gap is that of one small arrangement, whose outermost levels may lie on a few atoms, so it can differ in a larger cell.", "In our tests two codes' mixing energies differed by up to 1.3 meV per atom, which here would be 0.07 eV in the interaction parameter.", "Without a U, r²SCAN's gap in a compound with moments on an open d shell can be several times too narrow, or missing.", "HSE06 can hold up the moments of an open d shell, and open a false gap in a compound that is really a metal, or make a real gap far too wide.", "r²SCAN can choose the wrong magnetic order for an end member, or give one to a crystal that really has none.", "The cell holds a single Co atom, so it shows an isolated impurity and no clusters.", "The distances are means over each shared site's 7 nearest atoms."], "values": {"band_gap_eV": 2.55, "mixing_energy_meV_per_atom": 39.4, "interaction_parameter_eV_per_shared_site": 2.018, "formation_energy_eV_per_atom": -3.538, "net_spin_moment_μB_per_atom": 0.02, "mean_sizes_of_spin_moments_in_atomic_spheres_μB": {"Co": 0.79}, "density_g_per_cm3": 5.75, "volume_Å3_per_atom": 11.67, "volume_above_vegards_law_percent": 0.8, "mean_nearest_neighbour_distances_Å": {"Zr–O": 2.16, "Co–O": 2.09}}, "structure": {"cell": {"a": 5.134, "b": 5.162, "c": 5.346, "beta": 98.66}, "sites": [[{"Zr": 0.938, "Co": 0.062}, "4e", 0.226, 0.0396, 0.292], ["O", "4e", 0.0513, 0.7461, 0.5303], ["O", "4e", 0.4358, 0.1822, 0.6422]], "relaxed_in": "r²SCAN", "starting_structure": "one between the relaxed ZrO2 and CoO2, both begun in the structure of ZrO2, which is a measured one from the Crystallography Open Database"}, "ground_state": {"method": "r²SCAN", "program": "dft", "energy_above_hull_meV_per_atom": 39}, "notes_on_the_results": {"notes": ["CoO2 relaxes far from this structure, into space group Pbcn, and the mixing energy and Vegard's law are taken from that form.", "The cell's spins were started in the ferromagnetic order that was found for CoO2. No other start was tried, so a lower state may exist, and a real alloy's spins may be disordered. The mixing energy is taken from each end member's own lowest state, which for ZrO2 has no moments.", "One atom has most of the cell's spin, so the net moment is an isolated impurity's, and tells of no order.", "The structure is the supercell's average, in ZrO2's symmetry, and the atoms lie up to 0.33 Å from its sites. A learned potential took the relaxation's first steps, and DFT finished it.", "The formation energy is relative to ω-Zr (lower in r²SCAN than its usual form), ferromagnetic fcc Co (lower in r²SCAN than its usual form) and O₂ molecules."]}, "run_times": {"this_property": ["r²SCAN single point, 2 runs (12 atoms): 11 s (72 k-points, spin-polarised) and 20 s (280 k-points) on 4 vCPUs (Intel Xeon).", "r²SCAN relaxation (12 atoms, 72 k-points, 5 steps): 11 s on 4 vCPUs (Intel Xeon).", "r²SCAN single point with band energies (12 atoms, 72 k-points, bands at 148 k-points): 6 s on 16 vCPUs (Intel Xeon).", "r²SCAN single point with band energies, 2 runs (12 atoms, 72 k-points): 5 s (bands at 31 k-points) and 10 s (bands at 10 k-points) on 4 vCPUs (Intel Xeon).", "The learned potential PET-OMat, first guess at the structure, which DFT may not use (12 atoms): 14 s on 4 vCPUs (AMD EPYC).", "r²SCAN single point, 18 runs (12 atoms): from 8 s (180 k-points, light settings) to 57 s (160 k-points, spin-polarised, light settings) on 4 vCPUs (Intel Xeon), summing to 8.6 min.", "r²SCAN single point, 17 runs (spin-polarised): from 5 s (12 atoms, 224 k-points, light settings) to 3.1 min (48 atoms, 180 k-points) on 16 vCPUs, summing to 7.2 min.", "r²SCAN relaxation, 14 runs: from 5 s (12 atoms, 150 k-points, spin-polarised, 2 steps) to 11 min (48 atoms, 80 k-points, spin-polarised, 7 steps) on 16 vCPUs, summing to 15 min.", "r²SCAN single point with band energies, 9 runs (spin-polarised): from 11 s (12 atoms, 864 k-points, bands at 40 k-points) to 8.7 min (48 atoms, 180 k-points, bands at 96 k-points) on 16 vCPUs, summing to 15 min.", "The learned potential PET-OMat, relaxations of the shaken end members, with the choice of their supercell (48 atoms): 22 s on 4 vCPUs (Intel Xeon).", "icet and the learned potential PET-OMat, search for a special quasirandom structure, and its relaxation to start DFT from (48 atoms): 28 s on 4 vCPUs (Intel Xeon).", "r²SCAN relaxation, unconverged (48 atoms, 80 k-points, spin-polarised, 6 steps): 3.7 min on 16 vCPUs (AMD EPYC).", "HSE06 single point with band energies (48 atoms, 18 k-points, bands at 2 k-points, spin-polarised): 5.3 min on 32 vCPUs (Intel Xeon).", "Together these used 15 vCPU-hours.", "Its runs, timed or not, include those on its pure end members."]}}